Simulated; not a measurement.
{"formula": "Yb2Ni12P7", "space_group": "P-6", "property": "relaxed structure and ground state", "method": {"name": "BLYP", "program": "dft", "in_general": "The crystal is relaxed with density functional theory in a plane-wave PAW code, using BLYP, a GGA functional, with spin. DFT starts from a learned potential's guess (PET-MAD or PET-OMat) where that lies near the starting structure, and from the starting structure too where the guess goes far. A few collinear magnetic orders are tried wherever a moment survives, and the relaxation keeps the starting symmetry unless such an order lowers it. All this is at 0 K, for perfectly ordered crystals, without zero-point energy, spin–orbit coupling, a Hubbard U or long-range dispersion forces."}, "notes": ["Yb's 4f electrons are in the valence. Functionals often place such levels poorly, and we haven't tested BLYP on them."], "structure": {"cell": {"a": 9.22, "c": 3.767}, "sites": [["Yb", "1a", 0, 0, 0], ["Yb", "1d", "1/3", "2/3", 0.5], ["Ni", "3j", 0.0957, 0.3958, 0], ["Ni", "3j", 0.3925, 0.2168, 0], ["Ni", "3k", 0.0497, 0.7638, 0.5], ["Ni", "3k", 0.5439, 0.1269, 0.5], ["P", "1e", "2/3", "1/3", 0], ["P", "3j", 0.0813, 0.6358, 0], ["P", "3k", 0.2625, 0.0406, 0.5]], "relaxed_in": "BLYP", "starting_structure": "a calculated one from the Materials Project", "before_relaxation": {"space_group": "P-6", "cell": {"a": 9.016, "c": 3.658}, "sites": [["Yb", "1a", 0, 0, 0], ["Yb", "1d", "1/3", "2/3", 0.5], ["Ni", "3j", 0.1019, 0.394, 0], ["Ni", "3j", 0.3903, 0.2104, 0], ["Ni", "3k", 0.0469, 0.764, 0.5], ["Ni", "3k", 0.5464, 0.1195, 0.5], ["P", "1e", "2/3", "1/3", 0], ["P", "3j", 0.0746, 0.6274, 0], ["P", "3k", 0.2617, 0.0375, 0.5]]}}, "values": {"volume_Å3_per_atom": 13.2, "density_g_per_cm3": 7.59, "formation_energy_eV_per_atom": -0.58, "band_gap_eV": 0.0, "magnetic_order": "none"}, "notes_on_the_results": {"notes": ["Relaxed Yb₂Ni₁₂P₇: space group P-6, 21 atoms in the primitive cell, 13.20 Å³ per atom, 7.59 g/cm³", "Neighbours: Yb1 has 6 P at 2.94 Å and 12 Ni (6 at 3.08, 3 at 3.14 and 3 at 3.30 Å) [YbP₆ trigonal prism; 3 more P at 3.79 Å]. Yb2 has 6 P at 2.89 Å and 9 Ni (6 at 3.02 and 3 at 3.16 Å) [YbP₆ trigonal prism; 3 more P at 3.82 Å]. Ni1 and Ni3 have 4 P at 2.28 to 2.39 Å, 5 Ni at 2.56 to 2.86 Å and 3 Yb at 3.02 to 3.30 Å [NiP₄ tetrahedron, angles 104 to 113°]. Ni2 has 4 P (1 at 2.20, 1 at 2.25 and 2 at 2.38 Å), 7 Ni at 2.56 to 2.76 Å and 1 Yb at 3.14 Å [NiP₄ tetrahedron, angles 101 to 113°]. Ni4 has 5 P (1 at 2.30, 2 at 2.51 and 2 at 2.73 Å) and 9 Ni at 2.71 to 2.87 Å. P1 has 9 Ni (3 at 2.20 and 6 at 2.51 Å). P2 has 7 Ni (5 at 2.25 to 2.32 and 2 at 2.73 Å) and 2 Yb at 2.89 Å. P3 has 7 Ni at 2.30 to 2.39 Å and 2 Yb at 2.94 Å. The shortest Yb–Yb distance is 3.77 Å.", "Formation energy: −0.580 eV per atom, from fcc Yb (space group Fm-3m), ferromagnetic fcc Ni (space group Fm-3m) and black P (space group Cmce; measured enthalpies usually start from red P or else from white P, which lies higher).", "Magnetism: no moments. No lower state came from starting with parallel or opposed spins.", "Band gap (BLYP): none, so it is a metal. The density of states at the Fermi level, averaged over about 0.1 eV, is 0.83 per eV per atom."]}, "run_times": {"this_calculation": ["BLYP single point, 11 runs (21 atoms): from 43 s (160 k-points, light settings) to 7.0 min (160 k-points, spin-polarised, light settings) on 4 vCPUs, summing to 57 min.", "BLYP single point, 4 runs: from 61 s (21 atoms, 468 k-points) to 7.7 min (42 atoms, 80 k-points, spin-polarised, light settings) on 16 vCPUs, summing to 19 min.", "BLYP relaxation (21 atoms, 250 k-points, 8 steps): 85 s on 16 vCPUs (AMD EPYC).", "BLYP single point, with its SCF unconverged (21 atoms, 160 k-points, spin-polarised, light settings): 7.2 min on 4 vCPUs (AMD EPYC).", "BLYP single point with band energies (21 atoms, 275 k-points, bands at 113 k-points): 42 s on 16 vCPUs (AMD EPYC).", "Together these used 9.8 vCPU-hours."]}}